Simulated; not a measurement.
{"material": "amorphous Ti₄₃Nb₃₈Ge₁₉ oxide", "family": "optical oxide films and glasses", "design": {"base": "Ti", "second": "Nb", "second_percent": 38, "third": "Ge", "third_percent": 19, "fourth": null, "fourth_percent": 0}, "nominal_atomic_percent": {"Ge": 5.96, "Nb": 11.91, "O": 68.65, "Ti": 13.48}, "method": "One cell of this glass, which learned potentials quenched from the melt and DFT then relaxed. One cell's values scatter about the glass's. Springs kept the hot anions from pairing. So fast a quench leaves more disorder than a real glass has, and the composition may really crystallise or unmix. VASP then calculated the cells in r²SCAN+rVV10 at one k-point, without spin. A cell counts as relaxed if no force is over 0.15 eV/Å. A learned potential proposes how the ions follow a strain or a field, and directions in which it slides are pinned. That can leave one cell's modulus a fifth too high. The moduli are Voigt's averages, an upper bound. Neighbours are counted within 1.32 times the cation's usual distance to its three nearest anions, and their means are over the cations. The mean bond length averages each kind of bond's median. The formation energy is from the elements' crystals and molecules, whose runs had their own cutoff and k-meshes, with no correction. The electrons' responses are plain r²SCAN's. The spectrum is of independent electrons on a finer mesh, with the empty bands raised by HSE06's shift. Tauc's line is fitted where α is 30,000 to 200,000 per cm, and no gap is given where it ends well below the cells' lowest transitions. The index is at 633 nm, from ε∞ in a finite field, with that spectrum's dispersion.", "check_against_measurements": {"summary": "Against measurements on dense films and bulk glasses of oxides and oxynitrides, this method's mean error, and its root-mean-square error in a change, were: density 1% low and 5% (45 cases); Young's modulus 18% low and 21% (29 cases); index 1% high and 3% (34 cases); dielectric constant κ 3% low and 37% (76 cases); Tauc gap 13% low and 23% (31 cases, and 1 with no value). Over amorphous materials of all sorts, they were 1% high and 2% for 50 bond lengths, and 1% high and 13% for 53 coordination numbers. No formation energy or thermal conductivity was compared.", "properties": {"density": {"bar": "met", "least_change_taken_as_resolved": "12%"}, "Young's modulus": {"bar": "missed, with an error in a change of 21% (23% among films), against a bar of 11% and 64% for predicting no change", "least_change_taken_as_resolved": "26%"}, "refractive index": {"bar": "missed, with an error in a change of 4.1% among films, against a bar of 3.5% and 19% for predicting no change", "least_change_taken_as_resolved": "7%"}, "dielectric constant κ": {"bar": "missed, with an error in a change of 37% (45% among films), against a bar of 15% and 90% for predicting no change", "least_change_taken_as_resolved": "57%"}, "Tauc gap": {"bar": "missed, with an error in a change of 23%, against a bar of 9% and 39% for predicting no change", "least_change_taken_as_resolved": "26%"}, "mean bond length": {"bar": "missed, with an error in a change of 2.7% among films, against a bar of 2% and 22% for predicting no change", "least_change_taken_as_resolved": "4%"}, "mean coordination number": {"bar": "missed, with an error in a change of 13% (15% among films), against a bar of 10% and 69% for predicting no change", "least_change_taken_as_resolved": "17%"}}}, "atoms_in_the_cell": {"Ge": 6, "Nb": 12, "O": 68, "Ti": 13}, "density_g_per_cm3": 4.493, "youngs_modulus_gpa": 105.092, "mean_coordination": 5.452, "mean_bond_length_angstrom": 1.935, "formation_energy_ev_per_atom": -2.811, "bulk_modulus_gpa": 91.791, "shear_modulus_gpa": 40.137, "failures": [], "structure_from_the_learned_potential": {"cubic_cell_side_angstrom": 10.63, "positions_angstrom": {"Ge": [[7.646, 1.496, 2.271], [3.376, 5.77, 0.486], [2.834, 0.207, 7.905], [3.733, 7.888, 2.852], [9.252, 9.816, 9.292], [5.471, 8.576, 7.106]], "Nb": [[6.116, 0.749, 9.056], [3.428, 3.165, 3.873], [9.973, 6.104, 9.291], [0.41, 4.209, 1.78], [2.075, 10.31, 4.628], [5.719, 5.915, 3.47], [5.926, 9.88, 3.809], [7.91, 6.174, 6.351], [1.29, 4.544, 6.574], [3.668, 1.373, 0.864], [6.835, 1.89, 5.615], [6.328, 4.201, 0.03]], "O": [[0.105, 2.357, 0.948], [9.97, 8.153, 4.261], [4.082, 7.558, 7.18], [7.594, 2.443, 0.822], [2.223, 3.567, 8.022], [1.527, 8.452, 5.038], [2.519, 1.547, 4.274], [3.199, 4.203, 5.545], [4.617, 4.63, 7.763], [10.4, 4.481, 10.161], [4.313, 2.461, 2.224], [6.258, 0.424, 2.263], [5.265, 9.724, 8.406], [9.048, 0.452, 2.029], [5.642, 8.17, 2.987], [2.026, 7.425, 2.648], [4.264, 4.375, 10.499], [8.514, 6.278, 0.076], [0.938, 6.975, 9.543], [7.823, 2.407, 3.788], [2.181, 0.553, 1.48], [8.831, 4.738, 5.477], [3.622, 9.563, 3.694], [7.815, 3.842, 9.529], [9.022, 8.094, 9.241], [6.116, 8.261, 10.437], [0.332, 2.905, 6.129], [8.827, 1.753, 5.968], [3.043, 10.314, 6.251], [5.799, 9.251, 5.598], [8.954, 7.651, 6.288], [2.447, 6.032, 7.257], [6.742, 1.029, 7.376], [2.844, 9.401, 8.976], [2.166, 4.009, 2.954], [4.093, 6.706, 4.311], [4.305, 6.299, 1.883], [3.738, 8.807, 1.249], [7.614, 6.274, 3.62], [9.614, 2.011, 8.832], [7.713, 10.628, 9.732], [6.146, 5.747, 9.695], [2.809, 2.351, 10.261], [0.49, 10.103, 2.92], [1.795, 5.152, 0.802], [5.579, 2.48, 9.783], [8.283, 5.818, 8.142], [4.081, 1.44, 8.107], [10.423, 5.973, 2.593], [3.493, 7.057, 9.892], [6.62, 5.107, 1.679], [0.985, 5.607, 5.026], [6.788, 7.626, 7.697], [10.625, 5.322, 7.631], [6.059, 6.118, 5.669], [9.55, 10.188, 7.589], [10.478, 10.236, 10.469], [6.342, 3.456, 6.104], [10.525, 3.205, 3.429], [0.342, 0.002, 5.601], [7.783, 9.867, 4.05], [5.178, 4.213, 3.821], [1.281, 0.947, 8.01], [4.777, 0.134, 10.532], [9.116, 4.304, 1.565], [0.896, 8.353, 7.445], [8.82, 8.059, 1.897], [5.427, 1.059, 4.667]], "Ti": [[0.838, 7.026, 3.898], [3.755, 3.237, 8.802], [2.283, 7.563, 8.322], [4.224, 5.675, 6.414], [4.364, 8.835, 10.285], [8.575, 6.109, 2.0], [0.288, 0.514, 1.355], [7.221, 7.216, 9.516], [9.475, 3.154, 4.837], [10.305, 1.339, 7.271], [9.264, 9.32, 3.021], [10.457, 8.887, 6.124], [9.184, 3.002, 10.322]]}}, "structure_relaxed_by_dft": {"cubic_cell_side_angstrom": 10.642, "positions_angstrom": {"Ge": [[7.651, 1.498, 2.275], [3.384, 5.778, 0.485], [2.845, 0.207, 7.906], [3.741, 7.899, 2.863], [9.262, 9.825, 9.306], [5.484, 8.59, 7.114]], "Nb": [[6.126, 0.755, 9.065], [3.437, 3.171, 3.882], [9.99, 6.093, 9.304], [0.409, 4.227, 1.804], [2.064, 10.328, 4.616], [5.731, 5.922, 3.469], [5.92, 9.895, 3.811], [7.922, 6.174, 6.366], [1.293, 4.544, 6.578], [3.678, 1.363, 0.877], [6.839, 1.89, 5.618], [6.353, 4.199, 0.018]], "O": [[0.092, 2.35, 0.956], [9.973, 8.177, 4.271], [4.087, 7.572, 7.186], [7.607, 2.452, 0.823], [2.22, 3.585, 8.041], [1.518, 8.466, 5.039], [2.522, 1.55, 4.273], [3.192, 4.205, 5.55], [4.626, 4.627, 7.763], [10.413, 4.469, 10.184], [4.318, 2.474, 2.226], [6.25, 0.429, 2.263], [5.279, 9.741, 8.412], [9.06, 0.457, 2.041], [5.657, 8.177, 2.999], [2.029, 7.441, 2.653], [4.273, 4.382, 10.503], [8.515, 6.266, 0.083], [0.943, 6.967, 9.534], [7.833, 2.408, 3.797], [2.182, 0.56, 1.506], [8.852, 4.74, 5.496], [3.631, 9.579, 3.701], [7.842, 3.838, 9.536], [9.031, 8.096, 9.274], [6.114, 8.257, 10.442], [0.33, 2.902, 6.139], [8.837, 1.751, 5.973], [3.034, 10.333, 6.241], [5.806, 9.281, 5.605], [8.988, 7.637, 6.307], [2.453, 6.039, 7.255], [6.744, 1.043, 7.387], [2.856, 9.406, 8.978], [2.165, 4.013, 2.957], [4.098, 6.722, 4.322], [4.306, 6.312, 1.889], [3.757, 8.833, 1.261], [7.625, 6.268, 3.631], [9.631, 2.004, 8.822], [7.725, 0.002, 9.747], [6.16, 5.746, 9.688], [2.821, 2.343, 10.283], [0.486, 10.13, 2.949], [1.793, 5.165, 0.799], [5.586, 2.493, 9.797], [8.306, 5.825, 8.161], [4.09, 1.451, 8.122], [10.44, 5.985, 2.597], [3.505, 7.069, 9.9], [6.616, 5.127, 1.677], [0.973, 5.626, 5.039], [6.808, 7.638, 7.703], [0.001, 5.314, 7.646], [6.068, 6.124, 5.689], [9.549, 10.194, 7.598], [10.491, 10.256, 10.484], [6.372, 3.465, 6.112], [10.542, 3.211, 3.437], [0.333, 0.011, 5.614], [7.784, 9.9, 4.055], [5.183, 4.229, 3.841], [1.287, 0.945, 8.011], [4.78, 0.135, 10.526], [9.123, 4.307, 1.593], [0.908, 8.372, 7.442], [8.824, 8.071, 1.914], [5.424, 1.073, 4.669]], "Ti": [[0.833, 7.045, 3.9], [3.76, 3.25, 8.819], [2.289, 7.574, 8.321], [4.235, 5.689, 6.421], [4.37, 8.844, 10.297], [8.573, 6.101, 1.993], [0.289, 0.519, 1.363], [7.231, 7.215, 9.523], [9.482, 3.156, 4.843], [10.328, 1.328, 7.25], [9.263, 9.338, 3.032], [10.463, 8.9, 6.128], [9.22, 2.981, 10.311]]}}, "run_times": ["melt and quench on the learned potential PET-MAD-S 1.6 (with VASP's single points, to correct its pressure), 6 runs (99 to 102 atoms): 8,133 to 9,886 s each on 4 vCPUs (AMD EPYC).", "r²SCAN+rVV10 relaxation in VASP, 6 runs (99 to 102 atoms): 585 to 2,687 s each on 16 vCPUs (AMD EPYC).", "r²SCAN response to a field in VASP, 4 runs (99 to 102 atoms): 1,960 to 4,934 s each on 16 vCPUs (AMD EPYC, Intel Xeon).", "r²SCAN response to a field in VASP (again, by damped steps, as the Born charges had missed their sum rule) (99 atoms): 5,835 s on 16 vCPUs (AMD EPYC).", "r²SCAN+rVV10 force constants in VASP, 4 runs (99 to 102 atoms): 1,033 to 2,098 s each on 16 vCPUs (AMD EPYC, Intel Xeon).", "r²SCAN+rVV10 elastic constants in VASP, 6 runs (99 to 102 atoms): 2,124 to 3,915 s each on 16 vCPUs (AMD EPYC, Intel Xeon).", "HSE06 levels in VASP, 4 runs (99 to 102 atoms): 323 to 449 s each on 16 vCPUs (AMD EPYC, Intel Xeon).", "r²SCAN optical spectrum in VASP, 4 runs (99 to 102 atoms): 631 to 1,156 s each on 16 vCPUs (AMD EPYC, Intel Xeon)."]}